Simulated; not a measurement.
{"formula": "BiSb", "space_group": "R3m", "property": "orbital make-up of the electronic states", "method": {"name": "r²SCAN+rVV10, with Löwdin's projections of the states", "program": "our DFT code", "known_error": "In our tests on 61 crystals, our DFT code and VASP agreed within 0.05 eV on a centre and 1 point on a share nine times in ten, but another choice of orbitals often changes a share by 10 to 60% of itself, and typically moves a centre by 0.1 eV, or by 0.3 for an early metal's d and 0.7 for a metal's p."}, "notes": ["Our DFT code projects the states on free atoms' orbitals, made orthogonal by Löwdin's method, and our own script averages over energy, so counts and shares are approximate.", "A shell's centre is the mean energy of the middle 80% of its filled states, over all its element's atoms, and its marks are the means around their 10% and 90% points. Its count includes its share of the bonds, so a formally empty shell has one too.", "Energies are from the Fermi level, and states are counted down to −17 eV. A shell may have gaps between its marks, so its centre is a mean and needn't be a level. Weight in a distant band can pull a mark far out, and the centre too.", "Densities of states are of both spins, and are converged to about 5%, except beside narrow peaks and in dips. Those at the Fermi level are averaged over about 0.1 eV, so beside a steep edge they take in its tail.", "The rest of the states lies in shells that aren't named, such as most elements' outer s, or in no orbital, as between the atoms.", "These states are calculated without spin–orbit coupling, which would split Bi 6p and Sb 5p."], "caution": "The crystal's structure or ground state is in some doubt; see the notes after the results.", "structure": {"cell": {"a": 4.436, "c": 11.683}, "sites": [["Bi", "3a", 0, 0, 0], ["Sb", "3a", 0, 0, 0.4667]], "relaxed_in": "r²SCAN+rVV10", "starting_structure": "a calculated one from the Materials Project"}, "values": {"filled_shells": {"Bi 6s": {"electrons_per_atom": 1.9, "centre_eV": -11.09, "lower_mark_eV": -12.6, "upper_mark_eV": -5.6}, "Bi 6p": {"electrons_per_atom": 2.9, "centre_eV": -3.22, "lower_mark_eV": -7.9, "upper_mark_eV": -1.2}, "Sb 5s": {"electrons_per_atom": 1.8, "centre_eV": -9.14, "lower_mark_eV": -12.1, "upper_mark_eV": -4.9}, "Sb 5p": {"electrons_per_atom": 3.3, "centre_eV": -2.72, "lower_mark_eV": -7.1, "upper_mark_eV": -0.9}}, "states_at_the_fermi_level_per_eV_per_atom": 0.021, "mean_states_per_eV_per_atom_in_ranges_from_the_fermi_level": {"−1.5 to 0 eV": 0.44, "−0.3 to 0 eV": 0.096, "0 to 0.3 eV": 0.023, "0 to 1.5 eV": 0.48}, "shares_at_the_fermi_level_percent": {"Sb 5p": 63, "Bi 6p": 20, "Bi 6s": 10, "Sb 5s": 4, "the rest": 2}, "states_at_the_fermi_level_per_eV_per_atom_of_its_element": {"Bi 6s": 0.004, "Bi 6p": 0.009, "Sb 5s": 0.002, "Sb 5p": 0.027}}, "ground_state": {"method": "r²SCAN+rVV10", "program": "our DFT code", "energy_above_hull_meV_per_atom": 0, "magnetic_order": "none"}, "notes_on_the_results": {"notes": ["Within 1.5 eV of the Fermi level the density of states, per eV and atom and averaged over about 0.1 eV, is highest (0.83) at +0.90 eV. Within 1.5 eV of the Fermi level it is lowest (0.005) at +0.05 eV.", "The remaining notes are on the crystal's structure and ground state.", "The ground state's bands, in r²SCAN+rVV10, touch or overlap only slightly, and that functional can close a real gap."]}, "run_times": {"this_property": ["Our DFT code, r²SCAN+rVV10 single point with density of states (2 atoms, 8×8×8 k-mesh, 18×18×18 k-mesh for the density of states): 28 s on 4 vCPUs (AMD EPYC)."]}}